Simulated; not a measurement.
{"formula": "CePdP", "space_group": "P6_3/mmc", "property": "optical response and colour of a metal", "method": {"name": "r²SCAN", "program": "dft", "known_error": "In our tests on 21 metals, its reflectance near 633 nm missed the measured one by 4 percentage points in the median, but by 19 to 28 in copper, TiN and AuAl₂, and in an earlier test by 38 in VN."}, "notes": ["The spectrum is that of independent particles, without local fields or spin–orbit coupling. The free electrons' damping isn't calculated, but taken as 0.1 eV. The transitions between bands are smeared by 0.1 eV, and their lifetimes, which would smooth peaks and dips, are left out.", "A reflectance is a flat surface's at normal incidence, and the colour is that of its mirror reflection in daylight. They and ε are means over polarisations. The film is free-standing and has that mean ε, and the sunlight is AM1.5G. The sphere is far smaller than the wavelength, and a value for a range is a mean over photon energy.", "These are the figures of the magnetic order that is given, and can change much with that order. The plasma energy and colour can be far off if the moments are false. Correlation, which makes the electrons of a narrow f band heavier, is left out, so the real plasma energies are probably lower. r²SCAN misplaces the f levels of Ce, so the transitions from or to them are unreliable.", "The remaining notes are on the crystal's structure and ground state.", "r²SCAN leaves the 4f electron of trivalent Ce at the Fermi level, which can make an insulator a metal. A partly filled 4f shell has several states in r²SCAN, and a calculation can end in one that is up to 0.1 eV per atom above the lowest.", "r²SCAN can give a metal moments that are too large, or that the real one lacks, and can choose the wrong order."], "caution": "Some of these results are doubtful; see the notes after them.", "values": {"unscreened_plasma_energy_of_free_electrons_eV": null, "polarisation_of_plasmon_and_onset": "none, as they are those of the mean ε", "lowest_plasmon_eV": null, "interband_onset_eV": null, "reflectance_percent": {"450 nm": 40, "550 nm": 48, "633 nm": 49, "650 nm": 50}, "permittivity_at_633_nm": {"ε1": 7.6, "ε2": 20}, "interband_ε2": {"0.5 eV": 11, "0.75 eV": 3.7, "1 eV": 3.8, "1.25 eV": 4.4, "1.5 eV": 19, "2 eV": 20, "3 eV": 12, "5 eV": 9.2}, "colour_CIELAB": {"L*": 74, "a*": 1, "b*": 8, "C*": 8}, "sunlight_absorbed_by_an_opaque_piece_percent": 55, "daylight_through_a_10_nm_film_percent": 27, "width_of_hyperbolic_range_eV": 0.0, "absorption_of_a_small_sphere_in_water_um2_per_um3": {"400 to 700 nm": 13, "700 to 1350 nm": 1.8}, "mean_interband_ε2_from_800_to_2500_nm": 6.7}, "structure": {"cell": {"a": 4.249, "c": 7.847}, "sites": [["Ce", "2a", 0, 0, 0], ["Pd", "2c", "1/3", "2/3", 0.25], ["P", "2d", "1/3", "2/3", 0.75]], "relaxed_in": "r²SCAN", "starting_structure": "a calculated one from the Materials Project"}, "ground_state": {"method": "r²SCAN", "program": "dft", "energy_above_hull_meV_per_atom": 0, "magnetic_order": "ferromagnetic", "kind_of_order_is_decided_in_this_method": false}, "notes_on_the_results": {"notes": ["In this method it is a semimetal, whose few free carriers depend on how the Fermi level is smeared. Their plasma energy comes out about 1.4 eV (1.4 across c and 1.1 along c), which is too rough to count as a value, and the plasmon gets none either.", "Up to 8 eV, the mean ε₂ of the transitions between bands has local peaks of 15 at 0.4 eV and 30 at 1.7 eV. It is already over 1 at 0.3 eV, the lowest energy that is looked at, so no onset is given.", "At 633 nm, depending on the polarisation, it reflects 51% across c and 46% along c, a contrast of 6 points by the unrounded values.", "The absorption of a small sphere of it in water has no strong, clear peak between 0.5 and 5 eV, but rises to 46 μm² per μm³ by 5 eV. The sphere's plasmon needs ε₁ near −3.5 and a small ε₂.", "From 5.82 eV to 6.71 eV, ε₁ is negative for one polarisation and positive for another, and that is the widest of several such stretches. But to count as hyperbolic it has to be larger in size than ε₂ in both, and no such range is 0.05 eV wide. Within that stretch it comes nearest at 6.27 eV, where ε is −0.43 + 6.9i across c and 0.32 + 5.1i along c.", "The remaining notes are on the crystal's structure and ground state.", "The magnetic order is undecided, since the lowest states are too close to rank with confidence."]}, "run_times": {"this_property": ["r²SCAN single point with independent-particle optics (6 atoms, 1,152 k-points, 70 empty bands, spin-polarised): 24 min on 4 vCPUs (AMD EPYC)."]}}